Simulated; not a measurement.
{"formula": "YRu2Ge2", "space_group": "I4/mmm", "property": "surface energy and work function", "of": {"face": "(0 0 1)", "terminations": ["Ge, with 2 Ru at 1.16 Å beneath it as cut", "Y, with Ge at 1.29 Å beneath it as cut"]}, "method": {"name": "r²SCAN on a slab", "program": "dft", "known_error": "In our r²SCAN tests, work functions were 0.2 eV too low on average and up to 0.7 (37 faces of 16 crystals), and five elements' mean surface energies within 21% of measurement; compounds' are untested."}, "notes": ["The surface stress is rough: in our test on one face of a metal, it went from 0.8 to 1.9 N/m with the mesh and the thickness.", "The cut breaks 22.2 Y–Ge (3.26 Å), 22.2 Y–Ru (3.24 Å) and 5.6 Ge–Ge (2.57 Å) bonds per nm², for the two new faces together.", "The slab's two sides differ, so its energy and stress are their means, and any pair of numbers is in the order of the terminations.", "The slab is bare and stoichiometric. A learned potential (PET-OMat) chose its cut and starting positions, from which r²SCAN relaxed it, with its middle held. A reconstruction may have been missed, and no other thickness was tried."], "structure": {"cell": {"a": 4.242, "c": 9.803}, "sites": [["Y", "2a", 0, 0, 0], ["Ru", "4d", 0, 0.5, 0.25], ["Ge", "4e", 0, 0, 0.3687]], "relaxed_in": "r²SCAN", "starting_structure": "a measured one from the Crystallography Open Database", "slab": {"atoms": 15, "thickness_A": 14.7, "surface_cell": {"a": 4.24, "b": 4.24, "gamma": 90.0}}}, "values": {"mean_surface_energy_J_per_m2": 1.37, "work_function_eV": [4.98, 2.51], "mean_tensile_surface_stress_averaged_over_directions_N_per_m": 0.4, "outer_atoms_move_out_from_slab_middle_A": [{"Ge": -0.06}, {"Y": -0.46}]}, "ground_state": {"method": "r²SCAN", "program": "dft", "energy_above_hull_meV_per_atom": 0, "magnetic_order": "none"}, "notes_on_the_results": {"notes": ["Another cut of this face gives 1.29 J/m²."]}, "run_times": {"this_property": ["The learned potential PET-OMat, first guess at the structure, which DFT may not use (5 atoms): 9 s on 4 vCPUs (AMD EPYC).", "The learned potential PET-OMat, screening and relaxations of candidate slabs, 3 runs (at most 112 atoms): from 34 s (1 face) to 3.0 min (12 faces) on 16 vCPUs, summing to 4.2 min.", "r²SCAN relaxation in a fixed cell, 5 runs (cell with vacuum): from 13 s (15 atoms, 81 k-points, 5 steps) to 2.9 min (30 atoms, 45 k-points, 7 steps) on 16 vCPUs, summing to 4.7 min.", "r²SCAN single point, 4 runs: from 47 s to 86 s (both of those: 5 atoms, 2,366 k-points) on 4 vCPUs (Intel Xeon), summing to 4.2 min.", "r²SCAN single point, 6 runs: from 15 s (10 atoms, 1,326 k-points) to 50 s (40 atoms, 78 k-points, cell with vacuum) on 16 vCPUs (AMD EPYC), summing to 3.1 min.", "Together these used 3.5 vCPU-hours.", "These runs were for 5 cuts of its faces together."]}}